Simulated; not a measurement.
{"formula": "BaRhPdSb2", "space_group": "P4/nmm", "property": "Mössbauer parameters", "of": {"nucleus": "121Sb"}, "method": {"name": "r²SCAN", "program": "dft", "known_error": "In our tests its isomer shifts missed 16 measured ones by 0.5 mm/s on average, and its quadrupole couplings missed 83 measured ones of various elements, three of them Sb's, by 10% in the median."}, "notes": ["The parameters are for atoms at rest. Velocities are for the γ ray of 37.13 keV. The coupling is eQVzz, for the ground level's tabulated quadrupole moment Q of −543 mb (Stone, IAEA, INDC(NDS)-0833, 2021). A site's number counts its element's sites in the structure's order.", "The isomer shift is against InSb, from the density at the nucleus by a straight line that is fitted to the measured shifts of 16 sites. In our tests that line put InSb itself at +0.47 mm/s, and not at zero. How well it ranks similar crystals hasn't been tested.", "Spin–orbit coupling is left out, which can move the gradients at and beside Sb. In our tests it moved some heavy elements' by next to nothing, and Bi's in Bi₂Se₃ by over half."], "structure": {"origin_choice": 2, "cell": {"a": 4.766, "c": 10.472}, "sites": [["Ba", "2c", 0.25, 0.25, 0.2477], ["Rh", "2c", 0.25, 0.25, 0.6146], ["Pd", "2a", 0.75, 0.25, 0], ["Sb", "2b", 0.75, 0.25, 0.5], ["Sb", "2c", 0.25, 0.25, 0.8709]], "relaxed_in": "r²SCAN", "starting_structure": "a calculated one from the Open Quantum Materials Database"}, "values": {"sites": {"Sb1": {"isomer_shift_mm_per_s": 0.93, "quadrupole_coupling_mm_per_s": 7.98, "Vzz_1e21_V_per_m2": -18.2, "asymmetry": 0, "Vzz_axis": "along c"}, "Sb2": {"isomer_shift_mm_per_s": 0.9, "quadrupole_coupling_mm_per_s": -1.37, "Vzz_1e21_V_per_m2": 3.12, "asymmetry": 0, "Vzz_axis": "along c (towards a neighbouring Rh)"}}, "mean_isomer_shift_mm_per_s": 0.91}, "ground_state": {"method": "r²SCAN", "program": "dft", "energy_above_hull_meV_per_atom": 1, "magnetic_order": "none"}, "notes_on_the_results": {"notes": ["By Löwdin's projections, Sb1's valence shell holds 1.53 s and 3.30 p electrons, of which the p orbital along the axis of Vzz holds 1.23 electrons, and the two across it 1.03 each on average; Sb2's valence shell holds 1.54 s and 3.46 p electrons, of which the p orbital along the axis of Vzz holds 1.12 electrons, and the two across it 1.17 each on average. These counts move charge from anions to cations, so they compare only between sites with like neighbours, and to about 0.03 electron. In our tests such counts followed large changes of a gradient, but not always those of about 10%. In a few test crystals an s electron was worth about −19 mm/s of shift, and a p electron +1."]}, "run_times": {"this_property": ["r²SCAN single point with electric field gradients (10 atoms, 1,620 k-points): 20 s on 16 vCPUs (AMD EPYC).", "r²SCAN single point with electric field gradients (10 atoms, 768 k-points): 34 s on 4 vCPUs (AMD EPYC).", "r²SCAN single point (10 atoms, 384 k-points): 30 s on 4 vCPUs (AMD EPYC).", "Together these used 9.6 vCPU-minutes."]}}